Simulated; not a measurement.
{"formula": "Sc7CBr12", "space_group": "R3", "property": "magnetic ground state among collinear orders", "method": {"name": "r²SCAN+rVV10", "program": "dft", "known_error": "On insulators without a U in our tests, it told rightly whether a magnet has a net moment or is an antiferromagnet in 124 of 135, missed measured ordered moments by 0.4 μB on average, and gave an order to 9 of 22 that really have none. Its competing phases and elements may have used one too. Put on one zero, their energies agreed within 0.13 meV per atom in nine of ten, but about one magnetic run in fifty ended in another state."}, "notes": ["The moments are spins alone, and a site's is that within a sphere whose radius is about 0.4 of its atom's shortest bond.", "A label such as Sc1 counts that element's sites, in the structure's order."], "caution": "Some of these results are doubtful; see the notes after them.", "values": {"magnetic_order": "antiferromagnetic", "kind_of_order_is_decided_in_this_method": false, "net_moment_μB_per_formula_unit": 0.0, "site_moments_μB": {"Sc1": [0.24, -0.24], "Sc2": [0.15, -0.15, 0.09, -0.09], "Sc3": [0.13, -0.13], "C": [0.07, -0.07]}, "list_of_orders": [{"order": "parallel spins on Sc1 with Sc3 opposed (0.3 μB on only 1/7 of the Sc)", "energy_meV_per_magnetic_atom": 0}, {"order": "the ground state's order (spins opposed in all of the Sc1–Sc2 pairs at 3.55 Å and 2/3 of the Sc1–Sc3 pairs at 4.01 Å)", "energy_meV_per_magnetic_atom": 0.7}, {"order": "spins opposed in all of the Sc1–Sc2 pairs at 3.55 Å, none of the Sc1–Sc3 pairs at 4.01 Å and all of the Sc3–Sc3 pairs at 5.68 Å (0.2 μB on only 1/7 of the Sc)", "energy_meV_per_magnetic_atom": 2.1}]}, "structure": {"cell": {"a": 13.612, "c": 9.176}, "sites": [["Sc", "3a", 0, 0, 0], ["Sc", "9b", 0.0425, 0.8914, 0.3304], ["Sc", "9b", 0.1562, 0.0442, 0.6136], ["C", "3a", 0, 0, 0.4794], ["Br", "9b", 0.0239, 0.4384, 0.1393], ["Br", "9b", 0.0506, 0.8741, 0.8114], ["Br", "9b", 0.102, 0.7444, 0.1444], ["Br", "9b", 0.1892, 0.0542, 0.1426]], "relaxed_in": "r²SCAN+rVV10", "starting_structure": "a calculated one from the Materials Project"}, "ground_state": {"method": "r²SCAN+rVV10", "program": "dft", "energy_above_hull_meV_per_atom": 0}, "notes_on_the_results": {"notes": ["By their coarse meshes of k-points, the list's energies can be several meV off.", "The magnetic order is undecided, since the lowest states are too close to rank with confidence. One of them has a net moment of 1.0 μB per formula unit, and the values are for another. Spins are parallel out to 3.29 Å, and opposed in all of the Sc1–Sc2 pairs at 3.55 Å and in 2/3 of the Sc1–Sc3 pairs at 4.02 Å.", "This is the lowest state found from eight collinear starts. The list's distances and energies, per magnetic atom, are from rougher runs with fewer k-points, on the structure relaxed from parallel spins. With the two compared states relaxed and with the full k-points, this state lies 0.4 meV per magnetic atom below the state whose large Sc spins are parallel. The list leaves out further states, from +2.4 up. The atoms that count as magnetic here are half of the Sc.", "In its magnetic order, a distortion shifts atoms by up to 0.02 Å, which is averaged out in the structure that is given.", "In r²SCAN+rVV10, a gap as narrow as this crystal's is often half the real one, or less."]}}